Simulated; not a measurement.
{"formula": "Hf2FeCo", "space_group": "P4/mmm", "property": "magnetocrystalline anisotropy and orbital moments", "method": {"name": "r²SCAN with spin–orbit coupling, in the projected form, by second variation, summed by tetrahedra", "program": "dft", "known_error": "On 20 ferromagnetic metals in our tests, given their measured structures and orders, it had the measured easy direction for 16 and the anisotropy constant within a factor of two for 10, but another order can reverse its sign. r²SCAN has no unique form for spins that can tilt. On 60 random magnets with small cells, in the DFT code but with smearing, older PAW data and coarser k-meshes, the spin–orbit part in its multicollinear form, which we trust less, differed from the projected form's by a median of 21%, and had the other sign for 6. In the projected form, second variation came within 10% of self-consistent runs for 56 of the 58 of those that had both."}, "notes": ["With so heavy an element, second variation can be a third off a self-consistent result.", "The anisotropy is for 0 K, and includes the dipolar energy. We haven't tested the orbital moments against measurements.", "The remaining notes are on the crystal's structure and ground state.", "r²SCAN puts the magnetic metals Cr, Fe and Co too low in energy beside many of their compounds, so one that has been made can seem unstable, most of all where that element is among its competing phases.", "r²SCAN can give a metal moments that are too large, or that the real one lacks, and can choose the wrong order."], "caution": "Some of these results are doubtful; see the notes after them.", "structure": {"cell": {"a": 4.459, "c": 3.154}, "sites": [["Hf", "2e", 0, 0.5, 0.5], ["Fe", "1a", 0, 0, 0], ["Co", "1c", 0.5, 0.5, 0]], "relaxed_in": "r²SCAN", "starting_structure": "a calculated one from the Alexandria database"}, "values": {"anisotropy_constant_MJ_per_m3": -0.31, "anisotropy_energy_meV_per_magnetic_atom": -0.06, "easy_plane_at_right_angles_to": "c", "direction_is_clear_of_the_k_point_error": false, "spin_magnetisation_T": 0.22, "orbital_moments_μB": {"spins along c": {"Hf": -0.027, "Fe": 0.021, "Co": 0.06}, "spins along a": {"Hf": -0.028, "Fe": 0.021, "Co": 0.061}}}, "ground_state": {"method": "r²SCAN", "program": "dft", "energy_above_hull_meV_per_atom": 29, "magnetic_order": "ferromagnetic"}, "notes_on_the_results": {"notes": ["Spin–orbit coupling is added to the collinear state by second variation. In r²SCAN the spin moments within atomic spheres are Hf −0.28, Fe 1.21, Co 1.29 μB. The magnetic atoms are taken to be those of Fe and Co.", "The spins come out lying in the plane at right angles to c. Along c they cost 0.060 meV per magnetic atom more, so K = −0.308 MJ/m³, to within about 0.225 from the k-points and how they are summed. K is too near its error, so which direction is easier isn't settled.", "In meV per magnetic atom, the energy along a less that along c is made of −0.053 from spin–orbit coupling in second variation with smearing, −0.008 from removing the smearing and +0.000 from the dipolar fields between the atoms (without a sample's shape). Half the change in each element's spin–orbit energy is Hf −0.054, Fe +0.021, Co +0.004. That splits what two elements cause together equally between them, and would add up to the first part if second order were exact. Here the shares add up to −0.029, which is far from it, so they are at best a rough guide to which element causes the anisotropy.", "Orbital moments are means over a site's atoms, projected on orthogonalised (Löwdin) atomic orbitals, in second variation, and positive where parallel to the atom's spin.", "The anisotropy field 2|K|/M would be 3.51 T, but no field, magnetic hardness or energy product is given as a value, since K's sign isn't settled.", "The dipolar part is summed over the spin density of the run without spin–orbit coupling. It leaves out each atom's field on itself, taking an atom to be all the points that lie nearest to it.", "In its projected form, r²SCAN sees the spin density only along the direction that is being tested, so a tilt of the spins away from that direction has no exchange field.", "The finest k-mesh has 18,522 points. The directions' energies are summed on it by tetrahedra, which have no smearing but converge more slowly with the k-mesh. The density, the spin and orbital moments and the elements' shares have a Gaussian smearing of 0.1 eV. The PAW data and the cutoff, of 561 eV, are the defaults of the DFT code.", "The remaining notes are on the crystal's structure and ground state.", "Another structure of this formula, one built by analogy with a form of Hf₂FeRh, in space group Fm-3m, lies 5 meV per atom below the crystal."]}, "run_times": {"this_property": ["r²SCAN single point (4 atoms, 686 k-points, spin-polarised): 20 s on 4 vCPUs (Intel Xeon).", "NumPy and SciPy, dipolar sum over the spin density: 2 s on 4 vCPUs (Intel Xeon).", "r²SCAN single point with force-theorem magnetic anisotropy, continued from the converged state, 2 runs (4 atoms, 686 k-points, spin-polarised): 2.5 min (5,488-point k-mesh for the non-self-consistent bands) and 5.1 min (18,522-point k-mesh for the non-self-consistent bands) on 4 vCPUs (Intel Xeon).", "Together these used 32 vCPU-minutes."]}}